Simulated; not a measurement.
{"material": "amorphous Hf₉₀Nb₁₀ oxide", "nominal_atomic_percent": {"Hf": 29.51, "Nb": 3.28, "O": 67.21}, "how_its_cells_were_made": "The learned potential PET-MAD-S 1.6 cooled 6 melts of about 100 atoms (starting temperature 4100 to 4400 K) at 91 to 96 K/ps, with its pressure corrected to DFT's, to 45% of their starting temperature, and then to 300 K in a few ps. VASP, in r²SCAN+rVV10 without spin, then relaxed each glass's atoms and volume at 0 K. Springs kept the hot anions from pairing. So fast a quench leaves more disorder than a real glass has, and the composition may really crystallise or unmix.", "cell": "Number 5 of 6. One cell's values scatter about the glass's.", "atoms_in_the_cell": {"Hf": 30, "Nb": 2, "O": 65}, "structure": {"method": "A learned potential's quench, last relaxed in r²SCAN+rVV10 by our DFT code.", "cubic_cell_side_angstrom": 10.491, "positions_angstrom": {"Hf": [[3.86, 7.11, 8.21], [2.73, 9.65, 6.37], [5.46, 9.52, 0.67], [0.36, 7.91, 4.96], [5.67, 2.12, 2.36], [5.12, 6.44, 0.55], [3.14, 7.47, 3.49], [10.26, 5.02, 3.32], [1.59, 4.74, 6.21], [2.6, 9.84, 9.66], [8.28, 0.57, 9.93], [3.93, 2.7, 9.86], [8.28, 6.26, 5.67], [0.45, 9.17, 1.47], [7.26, 8.16, 8.13], [2.79, 3.69, 3.1], [5.22, 5.23, 4.6], [0.39, 2.43, 1.09], [9.16, 10.29, 6.2], [8.11, 4.24, 0.89], [5.68, 8.9, 5.24], [8.41, 10.38, 3.03], [9.47, 5.13, 8.57], [2.89, 0.3, 3.06], [5.79, 0.65, 7.85], [7.73, 7.16, 2.46], [0.0, 8.19, 8.24], [0.8, 2.08, 8.18], [3.67, 2.14, 5.83], [7.75, 2.7, 4.8]], "Nb": [[1.4, 5.69, 0.21], [6.43, 3.81, 7.93]], "O": [[0.56, 9.38, 6.59], [1.77, 1.96, 2.45], [3.91, 5.46, 2.9], [1.58, 9.02, 3.18], [8.05, 4.83, 7.11], [7.05, 2.59, 1.03], [2.33, 7.96, 5.44], [4.52, 8.69, 7.11], [10.21, 4.37, 10.36], [1.94, 2.75, 9.95], [0.25, 3.96, 7.62], [4.68, 0.39, 6.14], [2.2, 8.35, 8.19], [1.22, 7.19, 1.19], [2.21, 0.51, 8.04], [9.0, 1.19, 4.68], [6.17, 3.58, 3.77], [6.61, 7.87, 0.87], [3.51, 4.11, 5.07], [0.07, 6.25, 6.39], [9.46, 3.29, 2.22], [0.58, 9.21, 9.93], [9.37, 6.83, 4.02], [1.13, 3.86, 4.35], [7.04, 8.86, 3.69], [6.98, 6.11, 4.09], [7.28, 10.49, 1.11], [9.68, 9.45, 4.36], [4.67, 0.34, 1.99], [1.37, 6.36, 3.84], [9.83, 1.34, 7.17], [8.91, 9.64, 8.56], [9.97, 1.69, 9.86], [4.67, 2.42, 7.79], [3.22, 5.86, 10.17], [5.24, 4.19, 9.41], [9.95, 0.54, 1.68], [7.12, 1.78, 8.88], [9.1, 5.83, 1.77], [2.2, 10.32, 1.07], [4.68, 7.14, 4.77], [7.07, 9.94, 6.63], [0.66, 6.37, 9.09], [3.97, 2.04, 3.75], [1.35, 4.43, 1.75], [4.31, 7.87, 1.84], [9.0, 8.1, 6.53], [5.76, 6.85, 9.03], [4.06, 8.51, 9.94], [2.96, 5.72, 7.22], [6.46, 9.73, 9.25], [5.6, 4.77, 6.58], [6.66, 7.34, 6.39], [6.87, 1.15, 3.62], [9.08, 8.61, 1.92], [6.56, 5.44, 1.46], [2.19, 2.88, 6.89], [6.81, 2.35, 6.49], [3.99, 9.41, 4.19], [8.92, 4.36, 4.7], [8.77, 7.05, 8.85], [4.38, 0.69, 9.75], [4.11, 3.11, 1.31], [7.8, 4.31, 9.41], [2.3, 0.74, 5.14]]}}, "density": {"method": "The volume that VASP's r²SCAN+rVV10 gave after the learned potential's quench.", "known_error": "It was 4% from the measured density (root mean square) in 45 oxide glasses and dense films.", "g_per_cm3": 9.46}, "thermal_conductivity": {"method": "Calculated by the harmonic theory of Allen and Feldman, in r²SCAN+rVV10 without spin, by our plane-wave PAW DFT code. That relaxed the cell's atoms again at its volume, to 0.003 eV/Å, and found its force constants by perturbation theory, at 500 eV and Γ. They were interpolated to 4×4×4 wavevectors, with the long-ranged forces of the Born charges. A mode's diffusivity sums its couplings to the others by the heat flux, and we gave that sum's delta function a Gaussian's standard deviation of 1.2 meV, which is four spacings of the lower half of the modes. The modes have Bose–Einstein statistics, and the structure is frozen at every temperature. Anharmonicity, the long free paths of sound waves, any electrons' heat and a film's interfaces are left out.", "known_error": "It usually reads low, and it failed its check on films. For about 55 bulk oxide glasses at room temperature, it gave a median 0.8 of the measured value, and 0.65 to 1.1 for eight in ten. About a quarter of those were measured as diffusivities, which we multiplied by our own heat capacities. For 19 oxide and nitride films the median was 0.8 too, but that range was 0.5 to 1.6, and it predicted the changes between one laboratory's films no better than assuming none. In–Zn and In–Ga–Zn oxides read 0.45 to 0.75, and no oxide of Hf or Zr could be checked. Other temperatures are nearly unchecked, and the cold values can be much lower still, as Si₃N₄'s was at 100 K.", "at_300_k_w_per_m_k": 0.885, "along_x_y_and_z_at_300_k_w_per_m_k": [0.925, 0.858, 0.871], "by_temperature_w_per_m_k": {"100 K": 0.423, "150 K": 0.587, "200 K": 0.717, "250 K": 0.814, "300 K": 0.885, "400 K": 0.974, "500 K": 1.02, "600 K": 1.06}}, "dielectric_response": {"method": "Perturbation theory in r²SCAN+rVV10 by our DFT code, on a shifted 2×2×2 mesh, with the ions' part from the harmonic modes at Γ. One soft mode can dominate that part in a cell.", "known_error": "These weren't themselves checked against measurements. In 356 oxide cells both constants were a median 2% above those of a method in VASP, whose static constant erred by about 25% against measured oxides. That one was 1.6 to 1.8 times too high for five of nine films with much La or Zr, and only 0.4 to 0.6 of the four highest measured constants, those of Nb₂O₅, SrTa₂O₆, LaLuO₃ and a bismuth borate.", "electronic_dielectric_constant": 4.58, "static_dielectric_constant": 19.1, "mean_born_charges_e": {"Hf": 5.05, "Nb": 5.81, "O": -2.51}}, "run_times": ["r²SCAN+rVV10 relaxation, perturbation theory with a field and Allen–Feldman sums in our DFT code (97 atoms): 871 s on 16 vCPUs (AMD EPYC)."]}